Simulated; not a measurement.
{"formula": "Ta3AuC2", "space_group": "P6_3/mmc", "property": "electric field gradients and quadrupole couplings", "method": {"name": "r²SCAN", "program": "dft", "known_error": "These runs use's own PAW data, which differ from the ground state's."}, "notes": ["The gradients are for atoms at rest. Vzz is the tensor's principal value of largest size. A coupling is the size of eQVzz/h, for the isotope's tabulated quadrupole moment Q (Stone, IAEA, INDC(NDS)-0833, 2021). A site's number counts its element's sites in the structure's order.", "Spin–orbit coupling is left out, which can move the gradients at and beside Ta and Au. In our tests it moved some heavy elements' by next to nothing, and Bi's in Bi₂Se₃ by over half."], "caution": "Some of these results are doubtful; see the notes after them.", "values": {"sites": {"Ta1": {"Vzz_1e21_V_per_m2": -4.3, "asymmetry": 0.0, "isotope": "181Ta", "quadrupole_coupling_size_MHz": 330, "highest_NQR_line_MHz": 70.7}, "Ta2": {"Vzz_1e21_V_per_m2": 9.25, "asymmetry": 0.0, "isotope": "181Ta", "quadrupole_coupling_size_MHz": 709, "highest_NQR_line_MHz": 152}, "Au": {"Vzz_1e21_V_per_m2": -38.6, "asymmetry": 0.0, "Vzz_axis": "along c", "isotope": "197Au", "quadrupole_coupling_size_MHz": 511, "highest_NQR_line_MHz": 255}, "C": {"Vzz_1e21_V_per_m2": 0.41, "asymmetry": 0.0}}}, "structure": {"cell": {"a": 3.191, "c": 18.537}, "sites": [["Ta", "2a", 0, 0, 0], ["Ta", "4f", "1/3", "2/3", 0.1302], ["Au", "2b", 0, 0, 0.25], ["C", "4f", "1/3", "2/3", 0.5718]], "relaxed_in": "r²SCAN", "starting_structure": "a calculated one from the Open Quantum Materials Database"}, "ground_state": {"method": "r²SCAN", "program": "dft", "energy_above_hull_meV_per_atom": 54, "magnetic_order": "none"}, "notes_on_the_results": {"notes": ["By Löwdin's projections in the DFT code, Au's d orbitals hold 9.54 electrons, and dxy + dx²−y² − (dxz + dyz)/2 − dz² is +0.08, with z along the axis of Vzz. These counts move charge from anions to cations, so they compare only between sites with like neighbours, and to about 0.03 electron. A positive imbalance makes Vzz more positive, but uneven p orbitals, which aren't counted, often outweigh it.", "The gradient at Au is less sure than the known error says. Those of linear gold(I) were 11 to 38% too small, and those of square-planar gold(III) up to 1.9 mm/s off, most of all where the measured one is near zero.", "At Ta1, Ta2 and C, a coarser mesh of k-points may change the gradient by up to a quarter, or by 0.04 × 10²¹ V/m² where it is small."]}, "run_times": {"this_property": ["r²SCAN single point with electric field gradients (12 atoms, 1,600 k-points): 58 s on 4 vCPUs (Intel Xeon).", "r²SCAN single point with electric field gradients on a coarser k-mesh as a check (12 atoms, 768 k-points): 75 s on 4 vCPUs (Intel Xeon).", "r²SCAN single point (12 atoms, 768 k-points): 19 s on 4 vCPUs (AMD EPYC).", "Together these used 10 vCPU-minutes."]}}